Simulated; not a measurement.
{"material": "amorphous Al₃O₃N", "defect": "interstitial N", "method": "These results are calculated by density functional theory, in the hybrid HSE06 unless a key names another functional. The film is modelled by 6 periodic cells, with no surface, which were chosen from 12 for a low energy and a wide gap. First the learned potential PET-MAD-S 1.6 quenched them from the melt at about 60 K/ps, with springs to keep hot anions from pairing. r²SCAN then aged each by keeping whichever of over 100 local disturbances lowered it, and r²SCAN+rVV10 relaxed it to zero stress. Plain r²SCAN then relaxed its atoms once more. Each site is a random hollow of a cell. The film only relaxes about the defect, and isn't melted or annealed with it. The search can move the defect by a bond or more, and to another place at each charge. Our plane-wave PAW DFT code relaxed each charge at fixed volume and spin, first in r²SCAN (500 eV) from distorted starts and from the neighbouring charges' structures, and then in HSE06 (450 eV) from the best of those, at the k-point (¼, ¼, ¼), with Γ too for the band edges. Spin–orbit coupling and zero-point motion are left out. Charged cells have Kumagai and Oba's correction, and vertical levels that of Gake et al., both in our own code, with the film's dielectric constants from perturbation theory in r²SCAN, at Γ in one to three of its cells.", "known_error": "In our tests, mostly on vacancies, H and main-group guests in oxides and nitrides, a site's thermodynamic level in HSE06 moved by 0.05 eV in VASP at the same structures (root mean square), by 0.2 in a cell four times as large, and by 0.2 with 60% more starts, which moved a mean of six sites by 0.1. Most hardly moved, and a few by 1 eV or more. Those starts moved HSE06's vertical levels by 0.4 eV, and formation energies in both HSE06 and r²SCAN by 0.2, apart from two sites in Si₃N₄. Where we compared them, HSE06's gaps of such cells lay from about 1.5 eV under measured ones (SiO₂ and AlN) to about 1 over (Nb₂O₅), so whether a level near an edge is in a real film's gap isn't settled.", "check_against_measurements": "We found no measured level of an identified defect in an amorphous nitride. In HSE06, eleven vertical levels in amorphous oxides were 0.9 eV from measured absorption, photoemission and detrapping energies (root mean square), which misses our bar of 0.6, though an absorption also has the attraction that these leave out. The error in a change was 1.2 eV, against 2.1 for predicting none. HSE06's thermodynamic levels in two silicate glasses failed against redox potentials in melts: under 80% of pairs were in order, and changes were worse than predicting none. A melt compensates each charge and these cells don't, and the errors follow the defect's charge, by about 1 eV for each unit.", "definitions": "A level is the Fermi level at which two relaxed charges are equal in energy, whatever barrier lies between them. A vertical level keeps the atoms of its first charge, and has no attraction between electron and hole. Each method's edges are its own highest filled and lowest empty levels of the same cell with nothing added. They can be tail states, and they and the film's own traps can lie on the miscoordinated atoms that a fast quench leaves. U is the level at which a charge gains an electron less that at which it loses one. It is given only at sites where every carrier is on or beside the defect, so its mean needn't be the difference of the mean levels. A carrier counts as spread if under about half of it lies in a sphere of 15 atoms' volume. So small a cell can't hold a shallow, hydrogen-like state. A state with no unpaired electron is spin-restricted. Each method has its own state of each charge, which is the lowest that it found, except that one with a spread carrier has to be 0.7 eV lower to count, and one with a carrier trapped elsewhere 0.5 eV. Charges that weren't tried can be lower, as the film itself can trap further carriers. A bond is any contact within 0.45 Å of the covalent radii's sum that no third atom bridges at over 80°. Formation energies have the Fermi level at the method's own valence edge, and exchange atoms with N₂ molecules. They leave out what the glass itself gained, where undoing the defect shows a gain.", "charges_tried": ["+1", "0", "−1", "−2", "−3"], "sites": 6, "levels": [{"charges": "+1/0", "above_valence_edge_in_hse06_ev": {"mean": 1.68, "standard_deviation": 0.55, "sites": 6}, "below_conduction_edge_in_hse06_ev": {"mean": 2.89, "standard_deviation": 0.35, "sites": 6}, "above_valence_edge_by_site_in_hse06_ev": [1.3, 1.69, 2.39, 1.9, 1.96, 0.82], "above_valence_edge_in_r2scan_ev": {"mean": 1.01, "standard_deviation": 0.55, "sites": 6}}, {"charges": "0/−1", "above_valence_edge_in_hse06_ev": {"mean": 2.31, "standard_deviation": 0.28, "sites": 6}, "below_conduction_edge_in_hse06_ev": {"mean": 2.26, "standard_deviation": 0.33, "sites": 6}, "above_valence_edge_by_site_in_hse06_ev": [2.82, 2.14, 2.26, 2.35, 2.28, 2.02], "above_valence_edge_in_r2scan_ev": {"mean": 1.62, "standard_deviation": 0.27, "sites": 6}}, {"charges": "−1/−2", "above_valence_edge_in_hse06_ev": {"mean": 3.33, "standard_deviation": 0.77, "sites": 6}, "below_conduction_edge_in_hse06_ev": {"mean": 1.24, "standard_deviation": 0.59, "sites": 6}, "above_valence_edge_by_site_in_hse06_ev": [2.7, 4.24, 3.56, 3.48, 3.83, 2.14], "above_valence_edge_in_r2scan_ev": {"mean": 2.42, "standard_deviation": 0.75, "sites": 6}, "notes_on_hse06": ["At 1 of the 6 sites neither charge is the lowest anywhere in the gap."]}, {"charges": "−2/−3", "above_valence_edge_in_hse06_ev": {"mean": 2.71, "standard_deviation": 0.33, "sites": 6}, "below_conduction_edge_in_hse06_ev": {"mean": 1.86, "standard_deviation": 0.36, "sites": 6}, "above_valence_edge_by_site_in_hse06_ev": [2.56, 3.37, 2.73, 2.56, 2.47, 2.56], "above_valence_edge_in_r2scan_ev": {"mean": 2.12, "standard_deviation": 0.3, "sites": 6}}, {"charges": "+1/−1", "above_valence_edge_in_hse06_ev": {"mean": 1.99, "standard_deviation": 0.31, "sites": 6}, "below_conduction_edge_in_hse06_ev": {"mean": 2.58, "standard_deviation": 0.15, "sites": 6}, "above_valence_edge_by_site_in_hse06_ev": [2.06, 1.91, 2.33, 2.13, 2.12, 1.42], "above_valence_edge_in_r2scan_ev": {"mean": 1.32, "standard_deviation": 0.32, "sites": 6}}, {"charges": "0/−2", "above_valence_edge_in_hse06_ev": {"mean": 2.82, "standard_deviation": 0.39, "sites": 6}, "below_conduction_edge_in_hse06_ev": {"mean": 1.75, "standard_deviation": 0.21, "sites": 6}, "above_valence_edge_by_site_in_hse06_ev": [2.76, 3.19, 2.91, 2.92, 3.06, 2.08], "above_valence_edge_in_r2scan_ev": {"mean": 2.02, "standard_deviation": 0.39, "sites": 6}, "notes_on_hse06": ["At 1 of the 6 sites neither charge is the lowest anywhere in the gap."]}, {"charges": "−1/−3", "above_valence_edge_in_hse06_ev": {"mean": 3.02, "standard_deviation": 0.5, "sites": 6}, "below_conduction_edge_in_hse06_ev": {"mean": 1.55, "standard_deviation": 0.36, "sites": 6}, "above_valence_edge_by_site_in_hse06_ev": [2.63, 3.81, 3.14, 3.02, 3.15, 2.35], "above_valence_edge_in_r2scan_ev": {"mean": 2.27, "standard_deviation": 0.49, "sites": 6}}, {"charges": "0/−3", "above_valence_edge_in_hse06_ev": {"mean": 2.78, "standard_deviation": 0.33, "sites": 6}, "below_conduction_edge_in_hse06_ev": {"mean": 1.79, "standard_deviation": 0.2, "sites": 6}, "above_valence_edge_by_site_in_hse06_ev": [2.69, 3.25, 2.85, 2.8, 2.86, 2.24], "above_valence_edge_in_r2scan_ev": {"mean": 2.05, "standard_deviation": 0.32, "sites": 6}}], "vertical_levels": [{"from_charge": "+1", "to_charge": "0", "above_valence_edge_in_hse06_ev": {"mean": 3.57, "standard_deviation": 0.55, "sites": 6}, "below_conduction_edge_in_hse06_ev": {"mean": 1.0, "standard_deviation": 0.46, "sites": 6}, "above_valence_edge_by_site_in_hse06_ev": [2.99, 3.58, 4.6, 3.53, 3.51, 3.23]}, {"from_charge": "0", "to_charge": "+1", "above_valence_edge_in_hse06_ev": {"mean": 0.06, "standard_deviation": 0.37, "sites": 5}, "below_conduction_edge_in_hse06_ev": {"mean": 4.63, "standard_deviation": 0.37, "sites": 5}, "above_valence_edge_by_site_in_hse06_ev": [-0.42, -0.21, 0.49, 0.18, 0.25, null], "notes_on_hse06": ["At 2 of the 6 sites it lies within the valence band.", "At 1 of the 6 sites there is no value, as a carrier lay away from the defect, the orbital nearest the gap wasn't the defect's, the changed state wasn't found on it, or a calculation failed. The mean leaves such sites out."]}, {"from_charge": "0", "to_charge": "−1", "above_valence_edge_in_hse06_ev": {"mean": 3.97, "standard_deviation": 0.38, "sites": 6}, "below_conduction_edge_in_hse06_ev": {"mean": 0.6, "standard_deviation": 0.26, "sites": 6}, "above_valence_edge_by_site_in_hse06_ev": [4.24, 3.67, 4.46, 4.15, 3.83, 3.45]}, {"from_charge": "−1", "to_charge": "0", "above_valence_edge_in_hse06_ev": {"mean": 0.72, "standard_deviation": 0.35, "sites": 5}, "below_conduction_edge_in_hse06_ev": {"mean": 3.78, "standard_deviation": 0.36, "sites": 5}, "above_valence_edge_by_site_in_hse06_ev": [1.32, 0.65, null, 0.67, 0.45, 0.51], "notes_on_hse06": ["At 1 of the 6 sites there is no value, as a carrier lay away from the defect, the orbital nearest the gap wasn't the defect's, the changed state wasn't found on it, or a calculation failed. The mean leaves such sites out."]}, {"from_charge": "−2", "to_charge": "−1", "above_valence_edge_in_hse06_ev": {"mean": 0.65, "standard_deviation": 0.46, "sites": 5}, "below_conduction_edge_in_hse06_ev": {"mean": 4.04, "standard_deviation": 0.4, "sites": 5}, "above_valence_edge_by_site_in_hse06_ev": [0.25, 1.42, 0.75, 0.45, 0.4, null], "notes_on_hse06": ["At 1 of the 6 sites there is no value, as a carrier lay away from the defect, the orbital nearest the gap wasn't the defect's, the changed state wasn't found on it, or a calculation failed. The mean leaves such sites out."]}, {"from_charge": "−2", "to_charge": "−3", "above_valence_edge_in_hse06_ev": {"mean": 4.57, "standard_deviation": 0.44, "sites": 6}, "below_conduction_edge_in_hse06_ev": {"mean": 0.0, "standard_deviation": 0.41, "sites": 6}, "above_valence_edge_by_site_in_hse06_ev": [4.43, 5.13, 4.36, 5.1, 4.25, 4.12], "notes_on_hse06": ["At 3 of the 6 sites it lies within the conduction band."]}, {"from_charge": "−3", "to_charge": "−2", "above_valence_edge_in_hse06_ev": {"mean": 1.31, "standard_deviation": 0.47, "sites": 5}, "below_conduction_edge_in_hse06_ev": {"mean": 3.26, "standard_deviation": 0.35, "sites": 5}, "above_valence_edge_by_site_in_hse06_ev": [0.95, 1.99, 1.58, null, 1.14, 0.89], "notes_on_hse06": ["At 1 of the 6 sites there is no value, as a carrier lay away from the defect, the orbital nearest the gap wasn't the defect's, the changed state wasn't found on it, or a calculation failed. The mean leaves such sites out."]}], "u_by_charge_in_hse06_ev": {"0": {"mean": 0.64, "standard_deviation": 0.61, "sites": 6}, "−1": {"mean": 1.01, "standard_deviation": 0.86, "sites": 6}, "−2": {"mean": -0.62, "standard_deviation": 0.64, "sites": 6}}, "states_in_hse06": [{"charge": "+1", "sites_by_where_its_carriers_lie": {"on or beside the defect": 6}, "sites_where_it_is_the_lowest_of_the_charges_tried_somewhere_in_the_gap": 6, "sites_by_unpaired_electrons": {"2": 4, "0": 2}, "sites_by_element_with_most_spin": {"N": 4}, "sites_with_a_new_bond_between_anions": {"N–N": 6}, "formation_energy_in_hse06_ev": {"mean": 1.54, "standard_deviation": 0.83, "sites": 6}, "formation_energy_in_r2scan_ev": {"mean": 2.09, "standard_deviation": 0.85, "sites": 6}}, {"charge": "0", "sites_by_where_its_carriers_lie": {"on or beside the defect": 6}, "sites_where_it_is_the_lowest_of_the_charges_tried_somewhere_in_the_gap": 5, "sites_by_unpaired_electrons": {"1": 6}, "sites_by_element_with_most_spin": {"N": 6}, "sites_with_a_new_bond_between_anions": {"N–N": 6}, "formation_energy_in_hse06_ev": {"mean": 3.22, "standard_deviation": 0.47, "sites": 6}, "formation_energy_in_r2scan_ev": {"mean": 3.1, "standard_deviation": 0.49, "sites": 6}}, {"charge": "−1", "sites_by_where_its_carriers_lie": {"on or beside the defect": 6}, "sites_where_it_is_the_lowest_of_the_charges_tried_somewhere_in_the_gap": 5, "sites_by_unpaired_electrons": {"0": 6}, "sites_with_a_new_bond_between_anions": {"N–N": 6}, "formation_energy_in_hse06_ev": {"mean": 5.53, "standard_deviation": 0.59, "sites": 6}, "formation_energy_in_r2scan_ev": {"mean": 4.72, "standard_deviation": 0.61, "sites": 6}}, {"charge": "−2", "sites_by_where_its_carriers_lie": {"on or beside the defect": 6}, "sites_where_it_is_the_lowest_of_the_charges_tried_somewhere_in_the_gap": 1, "sites_by_unpaired_electrons": {"1": 6}, "sites_by_element_with_most_spin": {"N": 6}, "formation_energy_in_hse06_ev": {"mean": 8.86, "standard_deviation": 0.71, "sites": 6}, "formation_energy_in_r2scan_ev": {"mean": 7.14, "standard_deviation": 0.69, "sites": 6}}, {"charge": "−3", "sites_where_it_is_the_lowest_of_the_charges_tried_somewhere_in_the_gap": 6, "sites_by_unpaired_electrons": {"0": 6}, "formation_energy_in_hse06_ev": {"mean": 11.57, "standard_deviation": 0.81, "sites": 6}, "formation_energy_in_r2scan_ev": {"mean": 9.26, "standard_deviation": 0.79, "sites": 6}}], "film": {"cells": 6, "atoms_in_a_cell": {"Al": 48, "N": 16, "O": 48}, "atoms_of_all_its_cells_by_number_of_bonds_in_r2scan": {"Al": {"4": 186, "5": 93, "6": 9}, "N": {"3": 4, "4": 92}, "O": {"2": 8, "3": 255, "4": 25}}, "density_in_r2scan_rvv10_g_per_cm3": 3.16, "static_dielectric_constant_in_r2scan": 9.03, "electronic_dielectric_constant_in_r2scan": 3.19, "gap_in_hse06_ev": 4.57, "gap_in_r2scan_ev": 3.68, "cells_found_to_trap_one_hole_stably_with_nothing_added_in_hse06": "6 of 6", "level_of_that_hole_above_valence_edge_in_hse06_ev": {"mean": 0.97, "standard_deviation": 0.38, "sites": 6}, "cells_found_to_trap_one_electron_stably_with_nothing_added_in_hse06": "0 of 6"}, "run_times": ["a batch of r²SCAN relaxations in our DFT code, 235 runs (112 to 113 atoms): 11 to 606 s each on 16 vCPUs (AMD EPYC, Intel Xeon).", "a batch of r²SCAN single points in our DFT code, 6 runs (112 atoms): 9 to 14 s each on 16 vCPUs (AMD EPYC).", "a batch of HSE06 relaxations in our DFT code, 57 runs (2 to 113 atoms): 13 to 412 s each on 16 vCPUs (AMD EPYC).", "a batch of HSE06 single points in our DFT code, 12 runs (112 to 113 atoms): 21 to 876 s each on 16 vCPUs (AMD EPYC)."]}